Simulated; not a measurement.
{"material": "Al(001) on NiSi₂(110) (fluorite structure)", "family": "metal films on ceramics with which they would react", "design": {"metal": "Al(001)", "substrate": "NiSi2(110)"}, "interface": "Al(001) on NiSi₂(110) (fluorite structure)", "metal_structure": "fcc", "model": "A clean film on a clean face, at 0 K. It is strained to a common cell with at least six of its atoms to a layer, and never to a smaller one or a multiple of that, even where the two lattices match, so it usually meets the face at many different sites. The work of adhesion is the work to part them, or twice the metal's surface energy if that is less. The contact angle follows from it by the Young–Dupré equation.", "method": "r²SCAN+rVV10 with PAW at 450 eV, in the DFT code. The learned potential PET-MAD searched for the face's reconstruction and the film's placing, and DFT relaxed the lowest that it found, with the ceramic's lower half held and the film's outer layers rigid. There is no dipole correction. Each material's crystal and surface energy, and an insulator's band edges, were calculated once beforehand, and aren't among this design's timed runs.", "check_against_measurements": {"summary": "This method failed its check. On 45 pairs that would react, changes in the work of adhesion were 1.3 J/m² from those of liquid drops, mostly read at second hand, where 0.45 was allowed and predicting none gives 0.94. Under half of the large changes had the right sign. The drops' works were divided by 0.78, for temperature. A real drop lies on the products of its reaction, while this film lies on the unreacted crystal. The angle was not scored, and the height and any barrier are unchecked.", "properties": {}}, "caution": "Some of these results are doubtful; see the notes after them.", "work_of_adhesion_J_per_m2": 2.07, "work_to_part_J_per_m2": 2.07, "work_to_part_before_sides_relax_J_per_m2": 2.25, "work_to_part_by_PET_MAD_J_per_m2": 1.76, "given_back_as_sides_relax_J_per_m2": {"film": 0.07, "ceramic": 0.12}, "contact_angle_degrees": 43, "metal_surface_energy_J_per_m2": 1.2, "ceramic_surface_energy_mean_of_both_faces_J_per_m2": 1.48, "first_layer_above_highest_ceramic_atom_angstrom": 2.09, "first_layer_to_nearest_ceramic_atom": {"Al–Ni": {"least_angstrom": 2.49, "mean_angstrom": 2.77, "film_atoms": 8, "film_atoms_near_the_least": 7, "near_means_within_angstrom": 0.35}, "Al–Si": {"least_angstrom": 2.52, "mean_angstrom": 2.58, "film_atoms": 8, "film_atoms_near_the_least": 8, "near_means_within_angstrom": 0.35}}, "in_the_top_angstrom_of_a_cell_of_the_bare_face": "2 Si and 1 Ni", "area_angstrom2": 61.3, "film_principal_strains": [0.0107, -0.0471], "angle_as_laid_between_film_shortest_in_plane_bond_and_face_shortest_repeat_degrees": 0.0, "k_mesh": [5, 2, 1], "crystals": ["NiSi₂ is indexed in Fm-3m, with a = 5.376 Å, as DFT relaxed it. It started from the Crystallography Open Database's entry 1537763, which PET-MAD relaxed first."], "structure_relaxed_by_PET_MAD": {"cell_angstrom": [[0.0, 5.376, 0.0], [-11.405, 0.0, 0.0], [0.0, 0.0, 27.01]], "elements": ["Ni", "Ni", "Ni", "Si", "Si", "Si", "Si", "Si", "Si", "Ni", "Ni", "Ni", "Si", "Si", "Si", "Si", "Si", "Si", "Ni", "Ni", "Ni", "Si", "Si", "Si", "Si", "Si", "Si", "Ni", "Ni", "Ni", "Si", "Si", "Si", "Si", "Si", "Si", "Ni", "Ni", "Ni", "Si", "Si", "Si", "Si", "Si", "Si", "Al", "Al", "Al", "Al", "Al", "Al", "Al", "Al", "Al", "Al", "Al", "Al", "Al", "Al", "Al", "Al", "Al", "Al", "Al", "Al", "Al", "Al", "Al", "Al", "Al", "Al", "Al", "Al", "Al", "Al", "Al", "Al"], "positions_angstrom": [[-5.705, 2.687, 5.594], [-1.903, 2.687, 5.594], [-9.506, 2.687, 5.594], [-7.606, 1.258, 5.5], [-3.804, 1.258, 5.5], [-0.002, 1.258, 5.5], [-7.606, 4.116, 5.5], [-3.804, 4.116, 5.5], [-0.002, 4.116, 5.5], [-7.602, 5.376, 7.509], [-3.801, 5.376, 7.509], [-11.404, 5.376, 7.509], [-5.702, 4.031, 7.402], [-1.9, 4.031, 7.402], [-9.504, 4.031, 7.402], [-5.702, 1.345, 7.402], [-1.901, 1.345, 7.402], [-9.504, 1.345, 7.402], [-5.702, 2.688, 9.35], [-1.901, 2.688, 9.35], [-9.504, 2.688, 9.35], [-7.603, 1.344, 9.35], [-3.802, 1.344, 9.35], [0.0, 1.344, 9.35], [-7.603, 4.032, 9.35], [-3.802, 4.032, 9.35], [0.0, 4.032, 9.35], [-7.604, 5.375, 11.209], [-3.81, 5.374, 11.264], [0.007, 5.374, 11.264], [-5.69, 4.004, 11.29], [-1.901, 4.028, 11.238], [-9.517, 4.004, 11.29], [-5.69, 1.368, 11.289], [-1.901, 1.343, 11.235], [-9.516, 1.367, 11.287], [-5.71, 2.683, 13.226], [-1.899, 2.684, 13.107], [-9.491, 2.681, 13.225], [-7.602, 1.274, 13.113], [-3.76, 1.309, 13.204], [-11.442, 1.311, 13.202], [-7.601, 4.09, 13.109], [-3.76, 4.059, 13.202], [-11.44, 4.057, 13.201], [-7.6, 5.371, 15.33], [-5.028, 6.702, 15.4], [-1.896, 6.689, 15.226], [-10.169, 6.7, 15.395], [-7.599, 8.061, 15.224], [-5.028, 9.405, 15.399], [-1.905, 9.414, 15.234], [-10.171, 9.403, 15.396], [-9.025, 8.049, 17.53], [-6.17, 8.052, 17.531], [-3.315, 8.052, 17.305], [-0.469, 8.043, 17.301], [-9.029, 5.362, 17.562], [-6.174, 5.363, 17.562], [-3.336, 5.365, 17.36], [-0.465, 5.354, 17.356], [-7.6, 6.709, 19.515], [-4.749, 6.709, 19.515], [-1.898, 6.709, 19.515], [-10.451, 6.709, 19.515], [-7.6, 9.397, 19.515], [-4.749, 9.397, 19.515], [-1.898, 9.397, 19.515], [-10.451, 9.397, 19.515], [-9.026, 8.053, 21.51], [-6.175, 8.053, 21.51], [-3.323, 8.053, 21.51], [-0.472, 8.053, 21.51], [-9.026, 5.365, 21.51], [-6.175, 5.365, 21.51], [-3.323, 5.365, 21.51], [-0.472, 5.365, 21.51]]}, "structure_relaxed_by_DFT": {"cell_angstrom": [[0.0, 5.376, 0.0], [-11.405, 0.0, 0.0], [0.0, 0.0, 27.01]], "elements": ["Ni", "Ni", "Ni", "Si", "Si", "Si", "Si", "Si", "Si", "Ni", "Ni", "Ni", "Si", "Si", "Si", "Si", "Si", "Si", "Ni", "Ni", "Ni", "Si", "Si", "Si", "Si", "Si", "Si", "Ni", "Ni", "Ni", "Si", "Si", "Si", "Si", "Si", "Si", "Ni", "Ni", "Ni", "Si", "Si", "Si", "Si", "Si", "Si", "Al", "Al", "Al", "Al", "Al", "Al", "Al", "Al", "Al", "Al", "Al", "Al", "Al", "Al", "Al", "Al", "Al", "Al", "Al", "Al", "Al", "Al", "Al", "Al", "Al", "Al", "Al", "Al", "Al", "Al", "Al", "Al"], "positions_angstrom": [[-5.705, 2.687, 5.594], [-1.903, 2.687, 5.594], [-9.506, 2.687, 5.594], [-7.606, 1.258, 5.5], [-3.804, 1.258, 5.5], [-0.002, 1.258, 5.5], [-7.606, 4.116, 5.5], [-3.804, 4.116, 5.5], [-0.002, 4.116, 5.5], [-7.602, 5.376, 7.509], [-3.801, 5.376, 7.509], [-11.404, 5.376, 7.509], [-5.702, 4.031, 7.402], [-1.9, 4.031, 7.402], [-9.504, 4.031, 7.402], [-5.702, 1.345, 7.402], [-1.901, 1.345, 7.402], [-9.504, 1.345, 7.402], [-5.702, 2.688, 9.35], [-1.901, 2.688, 9.35], [-9.504, 2.688, 9.35], [-7.603, 1.344, 9.35], [-3.802, 1.344, 9.35], [0.0, 1.344, 9.35], [-7.603, 4.032, 9.35], [-3.802, 4.032, 9.35], [0.0, 4.032, 9.35], [-7.605, 5.375, 11.182], [-3.807, 5.375, 11.263], [0.002, 5.375, 11.263], [-5.692, 4.018, 11.262], [-1.902, 4.036, 11.227], [-9.517, 4.019, 11.261], [-5.692, 1.356, 11.261], [-1.902, 1.338, 11.227], [-9.517, 1.356, 11.261], [-5.711, 2.686, 13.175], [-1.902, 2.687, 13.08], [-9.498, 2.687, 13.174], [-7.605, 1.298, 13.054], [-3.772, 1.335, 13.168], [-11.437, 1.335, 13.168], [-7.605, 4.075, 13.055], [-3.772, 4.039, 13.169], [-11.437, 4.038, 13.168], [-7.6, 5.375, 15.234], [-5.04, 6.708, 15.346], [-1.9, 6.708, 15.175], [-10.163, 6.708, 15.344], [-7.602, 8.063, 15.171], [-5.042, 9.408, 15.346], [-1.898, 9.411, 15.177], [-10.162, 9.408, 15.345], [-9.033, 8.054, 17.476], [-6.172, 8.054, 17.477], [-3.322, 8.054, 17.248], [-0.48, 8.063, 17.248], [-9.019, 5.365, 17.478], [-6.179, 5.366, 17.48], [-3.338, 5.366, 17.298], [-0.456, 5.375, 17.298], [-7.599, 6.709, 19.441], [-4.748, 6.709, 19.441], [-1.897, 6.709, 19.441], [-10.45, 6.709, 19.441], [-7.599, 9.397, 19.441], [-4.748, 9.397, 19.441], [-1.897, 9.397, 19.441], [-10.45, 9.397, 19.441], [-9.025, 8.053, 21.436], [-6.174, 8.053, 21.436], [-3.322, 8.053, 21.436], [-0.471, 8.053, 21.436], [-9.025, 5.365, 21.436], [-6.174, 5.365, 21.436], [-3.322, 5.365, 21.436], [-0.471, 5.365, 21.436]]}, "notes_on_the_results": {"warnings": ["The first layer's atoms have moved sideways against one another by 0.6 Å in rms, so that layer has turned or rearranged under the rest of the film, and the results are for that structure. In PET-MAD this placing takes 1.76 J/m² to part, against a median of 1.70 for all 16.", "By PET-MAD's energies of known phases, these two would react, by 0.12 eV an atom. This is their contact before any new phase has grown."]}, "run_times": ["search of a film's placings with PET-MAD (77 atoms): 92 s on 16 vCPUs (AMD EPYC).", "r²SCAN+rVV10 relaxation of a slab, 5 runs (32 to 77 atoms): 24 to 119 s each on 16 vCPUs (Intel Xeon)."]}